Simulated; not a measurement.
{"formula": "ZrFe4Ga8", "space_group": "I4/mmm", "property": "orbital make-up of the electronic states", "method": {"name": "r²SCAN, with Löwdin's projections of the states", "program": "our DFT code", "known_error": "In our tests on 61 crystals, our DFT code and VASP agreed within 0.05 eV on a centre and 1 point on a share nine times in ten, but another choice of orbitals often changes a share by 10 to 60% of itself, and typically moves a centre by 0.1 eV, or by 0.3 for an early metal's d and 0.7 for a metal's p."}, "notes": ["Our DFT code projects the states on free atoms' orbitals, made orthogonal by Löwdin's method, and our own script averages over energy, so counts and shares are approximate.", "A shell's centre is the mean energy of the middle 80% of its filled states, over all its element's atoms, and its marks are the means around their 10% and 90% points. Its count includes its share of the bonds, so a formally empty shell has one too.", "Energies are from the Fermi level, and states are counted down to −12 eV, or −17 for Zr 4d, Ga 4s and Ga 4p. A shell may have gaps between its marks, so its centre is a mean and needn't be a level. Weight in a distant band can pull a mark far out, and the centre too.", "Densities of states are of both spins, and are converged to about 5%, except beside narrow peaks and in dips. Those at the Fermi level are averaged over about 0.1 eV, so beside a steep edge they take in its tail.", "The rest of the states lies in shells that aren't named, such as most elements' outer s, or in no orbital, as between the atoms. Most metals' empty p shells aren't projected on, so their neighbours' counts and shares take in part of that weight.", "The remaining notes are on the crystal's structure and ground state.", "r²SCAN puts the magnetic metals Cr, Fe and Co too low in energy beside many of their compounds, so one that has been made can seem unstable, most of all where that element is among its competing phases.", "r²SCAN can give a metal moments that are too large, or that the real one lacks, and can choose the wrong order."], "caution": "The crystal's structure or ground state is in some doubt; see the notes after the results.", "values": {"filled_shells": {"Zr 4d": {"electrons_per_atom": 3.1, "centre_eV": -2.33, "lower_mark_eV": -6.6, "upper_mark_eV": -0.4}, "Fe 3d": {"electrons_per_atom": 6.8, "centre_eV": -2.47, "lower_mark_eV": -4.5, "upper_mark_eV": -0.7}, "Ga 4s": {"electrons_per_atom": 1.0, "centre_eV": -7.09, "lower_mark_eV": -10.8, "upper_mark_eV": -2.5}, "Ga 4p": {"electrons_per_atom": 2.3, "centre_eV": -4.28, "lower_mark_eV": -9.2, "upper_mark_eV": -1.0}}, "states_at_the_fermi_level_per_eV_per_atom": 0.43, "mean_states_per_eV_per_atom_in_ranges_from_the_fermi_level": {"−1.5 to 0 eV": 0.6, "−0.3 to 0 eV": 0.43, "0 to 0.3 eV": 0.44, "0 to 1.5 eV": 0.5}, "shares_at_the_fermi_level_percent": {"Fe 3d": 54, "Ga 4p": 24, "Zr 4d": 13, "Ga 4s": 6, "the rest": 4}, "states_at_the_fermi_level_per_eV_per_atom_of_its_element": {"Zr 4d": 0.7, "Fe 3d": 0.75, "Ga 4s": 0.04, "Ga 4p": 0.17}}, "structure": {"cell": {"a": 8.588, "c": 5.048}, "sites": [["Zr", "2a", 0, 0, 0], ["Fe", "8f", 0.25, 0.25, 0.25], ["Ga", "8i", 0.3382, 0, 0], ["Ga", "8j", 0.2827, 0.5, 0]], "relaxed_in": "r²SCAN", "starting_structure": "a guess, made by putting other elements into another crystal's structure, and relaxing or resizing it with learned potentials"}, "ground_state": {"method": "r²SCAN", "program": "our DFT code", "energy_above_hull_meV_per_atom": 51, "magnetic_order": "antiferromagnetic", "kind_of_order_is_decided_in_this_method": false}, "notes_on_the_results": {"notes": ["Within 1.5 eV of the Fermi level the density of states, per eV and atom and averaged over about 0.1 eV, is highest (0.81) at the upper end of that range. Within 1.5 eV of the Fermi level it is lowest (0.34) at +0.75 eV.", "The remaining notes are on the crystal's structure and ground state.", "The magnetic order is undecided, since the lowest states are too close to rank with confidence.", "In its magnetic order, a distortion strains the crystal by up to 0.7% and shifts atoms by up to 0.04 Å, which is averaged out in the structure that is given."]}, "run_times": {"this_property": ["Our DFT code, r²SCAN single point with density of states (26 atoms, 112 k-points, 832-point k-mesh for the density of states, spin-polarised): 2.2 min on 16 vCPUs (AMD EPYC)."]}}